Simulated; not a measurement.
{"fragment": "CN", "formula": "CN", "covered_by": "C*, 10 in the cell, or 9.0 a nm²", "face": "Mo(321)", "about": "Part of a network of reactions for the thermal atomic layer deposition of Mo on itself. The slab was cut from the crystal at rev-vdW-DF2's lattice (a = 3.149 Å), and is 8.2 Å thick, with its lowest 45% of atoms held. It has narrow (110) terraces, between close-packed steps. In rev-vdW-DF2's tests of this slab with Cl, CO and an adatom, a finer k-mesh than the energies' moved an energy of adsorption by up to 0.02 eV (0.9%), a wider cell (where the site was the same) by 0.010 eV (0.5%), and more held layers by 0.007 eV (0.4%), where the percentages are of those energies' mean size.", "method": "Plane-wave PAW DFT in our DFT code. rev-vdW-DF2 made the structures and vibrations, from starts that learned potentials proposed, and r²SCAN+rVV10, optB88-vdW and RPBE are single points on those structures. optB88-vdW is close kin to rev-vdW-DF2, so their agreement shows little. RPBE has no dispersion, so it binds large fragments too weakly, to the slab and to each other. A star marks what is adsorbed. Energies are electronic, with no zero-point energy unless they say so. PET-MAD ran with D3 dispersion. The slab is Mo66, with its lowest 30 atoms held, in a cell of 1.11 nm² by 22.5 Å, with a dipole correction. Its k-mesh is 2×2 shifted for structures and 3×3 for energies, which are extrapolated from a Gaussian smearing of 0.2 eV. Each energy had a search for lower electronic states. rev-vdW-DF2's also tested for a magnet, and the other methods have spin only where it found one. In a bond or a structure the slab's atoms are marked (s) and the layer's (l), and z is from the slab's highest atom under the layer alone. Atoms count as bonded within 1.22 times the sum of their covalent radii plus 0.1 Å, and hollows of different stacking aren't told apart. Wavenumbers are with the slab held still, so by the reduced mass the stretch of a bond to one of its atoms is too low, by up to about half where that atom is much the lighter. The layer is held still too, so the stretch of a heavy atom's bond to one of its light atoms can be several times too low. The layer's copies are spectators, and whatever the equation names is added to them. Every structure has that same count, which stay whole on the slab but are arranged anew, and its energy is taken against the layer alone, as its own search arranged it, which needn't be the lowest way. What is added can squeeze the spectators into the rest of a small cell, which can cost more than on a wide face at this coverage. Only a metal atom that is added, bare or in a complex, may bond to spectators, and not if one of its ligands is their like. Any other bond to one counts as another species, and so as another step. Whether such a layer would form, or last at a process's temperature, isn't tested here.", "the_layer_alone_in_rev-vdW-DF2": {"copies_by_their_bonds": {"C to 5 Mo": 8, "C to 4 Mo": 2}, "it_rebuilds_the_face": "It moves atoms of the slab by up to about 1.4 Å."}, "known_errors": ["Against 9 binding energies of H, O and small molecules on Ru, Rh and Ir, derived from measurements, the mean absolute error was 0.33 eV (29% of the mean size) in rev-vdW-DF2, 0.49 (43%) in r²SCAN+rVV10, 0.33 (29%) in optB88-vdW and 0.29 (25%) in RPBE. In rev-vdW-DF2, all of them were too strong. RPBE's error is mostly that of NH₃ and two alkanes, which it binds too weakly or not at all. In rev-vdW-DF2, 7 differences between them of over 0.2 eV (0.61 on average) were 25% off, and 100% had the right sign. So rev-vdW-DF2 missed our pass mark (0.2 eV and 25%, with differences under 50% off and 85% right in sign). Trends between faces are barely tested. No measured case had a halogen, a precursor or a large ligand, or was on Mo or a compound.", "That check is of clean faces. Among spectators only two values were checked, water's binding among O on Ru and CO's barrier to burning among O on Rh (with 0.44 of a layer, against the measured 0.5), and the mean absolute error was 0.18 eV (20% of the mean size) in rev-vdW-DF2, 0.33 (37%) in r²SCAN+rVV10, 0.18 (21%) in optB88-vdW and 0.27 (30%) in RPBE. These are too few for a pass.", "A lower arrangement may exist. A fragment that is no step's reactant has seldom had such a start.", "Of 161 random states and tops on covered faces, a search twice as long from another seed found one lower by over 0.1 eV for 29 (18%), by 1.12 eV at most, and only a higher one for 25. It found one for 1 of the 2 that had none.", "In 14 random cases with no spin in the narrower cells, VASP's r²SCAN+rVV10 gave the saddles' heights over their two ends within 0.008 eV of this program's on average (1.0% of their mean size), and 0.04 eV at worst."], "search": "The learned potential PET-MAD relaxed 124 starts, and then 96 changes to the lowest. Some were set aside, as two spectators came within bonding distance (43 starts); one of the slab's atoms left its site (4 starts); it bonded to a spectator (3 starts). Another learned potential relaxed the lowest again. DFT relaxed 6 of the proposed structures. The given state is from one that was taken from the path of a step.", "reaction": "CH4(g) + NH3(g) → CN* + 3.5 H2(g)", "its_energy_eV": {"covered": {"rev-vdW-DF2": 0.93, "r²SCAN+rVV10": 1.06, "optB88-vdW": 1.03, "RPBE": 1.73, "range": "0.80 eV, 67% of their mean size (0.13 eV without RPBE)", "signs": "agree"}, "clean": {"rev-vdW-DF2": 0.36, "r²SCAN+rVV10": 0.47, "optB88-vdW": 0.37, "RPBE": 1.09}}, "rise_from_the_clean_face_eV": {"rev-vdW-DF2": 0.58, "r²SCAN+rVV10": 0.6, "optB88-vdW": 0.65, "RPBE": 0.64, "range": "0.07 eV, 11% of their mean size (0.07 eV without RPBE)", "signs": "agree"}, "in_rev-vdW-DF2": {"bonded": "C to 4 Mo; N to 2 Mo", "bonded_on_the_clean_face": "C to 4 Mo; N to 3 Mo", "bonds_to_the_slab_Å": {"C1–Mo(s)": [2.07, 2.49, 2.56, 2.63], "N2–Mo(s)": [2.26, 2.26]}, "own_bonds_Å": {"C1–N2": 1.25}, "bader_charge_e": -1.16, "bader_charges_e": {"C1": 0.14, "N2": -1.3}, "work_function_eV": {"the_layer_alone": 4.59, "with_it": 4.66}, "wavenumbers_cm-1": "206 254 330 384 420 1527", "to_the_nearest_spectators_Å": ["C1–C(l) 2.98", "N2–C(l) 3.34", "C1–C(l) 3.48"], "structure_Å": "C1 0.00 0.00 0.60; N2 0.88 0.76 1.07; Mo(s) 0.15 -0.53 -1.90; Mo(s) 2.34 -0.83 0.42; Mo(s) 1.13 1.84 -0.90; Mo(s) -1.37 -1.39 -0.09; C(l) 2.21 -0.09 -1.40; C(l) 0.90 3.81 -0.29; C(l) -2.46 2.31 -0.24"}, "notes_on_the_results": {"doubts": ["CN*, with the layer, moves an atom of the slab by about 1.94 Å, so it doesn't simply lie on the face as that was cut."]}, "run_times": ["a search for a fragment's layers with the learned potential PET-MAD (84 atoms): 1,923 s on 16 vCPUs (AMD EPYC).", "anneals by molecular dynamics, and relaxations with a learned potential, and not DFT (76 atoms): 107 s on one shared H100.", "relaxations with a learned potential, and not DFT, 2 runs (76 to 78 atoms): 2 s each on one shared H100.", "rev-vdW-DF2 relaxation of a slab in our DFT code, 11 runs (76 to 78 atoms): 60 to 348 s each on 16 vCPUs (AMD EPYC, Intel Xeon).", "rev-vdW-DF2 single point on a slab in our DFT code, with a search for lower electronic states, 3 runs (76 to 78 atoms): 53 to 352 s each on 16 vCPUs (AMD EPYC, Intel Xeon).", "a search for a fragment's poses with the learned potential PET-MAD (68 atoms): 85 s on 16 vCPUs (AMD EPYC).", "a search for a fragment's poses among spectators with the learned potential PET-MAD (78 atoms): 659 s on 16 vCPUs (AMD EPYC).", "r²SCAN+rVV10 single point on a slab in our DFT code, with a search for lower electronic states, 2 runs (76 to 78 atoms): 125 to 224 s each on 16 vCPUs (AMD EPYC, Intel Xeon).", "optB88-vdW single point on a slab in our DFT code, with a search for lower electronic states, 2 runs (76 to 78 atoms): 65 to 84 s each on 16 vCPUs (AMD EPYC).", "RPBE single point on a slab in our DFT code, with a search for lower electronic states, 2 runs (76 to 78 atoms): 55 to 71 s each on 16 vCPUs (AMD EPYC, Intel Xeon).", "rev-vdW-DF2 force constants of an adsorbate by finite differences in our DFT code (78 atoms): 271 s on 16 vCPUs (Intel Xeon)."]}